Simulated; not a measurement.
{"formula": "BP", "space_group": "F-43m", "property": "electronic permittivity and Born charges", "method": {"name": "HSE06 perturbation theory, with the ions held, on the structure from r²SCAN", "program": "dft", "known_error": "In our tests of HSE06 on 19 crystals without moments, the electronic permittivity was typically 2% from the measured one, and at worst 35% too low."}, "notes": ["The indices and the reflectance, at normal incidence, hold well below the gap and above the vibrations, and the polarisability is by Clausius and Mossotti's relation.", "The structure's stability wasn't tested in HSE06.", "The remaining notes are on the crystal's structure and ground state.", "The gap in r²SCAN is typically 20 to 30% too narrow, by our tests."], "caution": "Some of these results are doubtful; see the notes after them.", "values": {"electronic_permittivity": 8.35, "refractive_index": 2.89, "principal_refractive_indices": [2.889, 2.889, 2.889], "birefringence": 0.0, "reflectance_below_the_gap": 0.236, "electronic_polarisability_Å3_per_formula_unit": 3.96, "electronic_permittivity_tensor": [[8.35, 0, 0], [0, 8.35, 0], [0, 0, 8.35]], "born_charges_e": [{"site": "B", "mean": -0.45}, {"site": "P", "mean": 0.45}]}, "measured": ["The measured refractive index is 2.98 ± 0.05, for light of 778 nm, from Brewster's angle, on a single crystal (Mahat et al., Physical Review Materials, 2021).", "An index that is measured with visible or near-infrared light lies above its long-wavelength limit, and the more so the nearer the light is to the gap.", "Measured: electronic permittivity 8.6 (zincblende).", "Measured: electronic permittivity 7.8 (300 K).", "Measured: electronic permittivity 8.2 (zinc-blende).", "Measured: refractive index 3.26 (at 514.5 nm, 298 K, Brewster angle).", "Measured: refractive index 3.1 (zincblende, visible range).", "Measured: refractive index 3."], "structure": {"cell": {"a": 4.537}, "sites": [["B", "4a", 0, 0, 0], ["P", "4c", 0.25, 0.25, 0.25]], "relaxed_in": "r²SCAN", "starting_structure": "a measured one from the Crystallography Open Database"}, "ground_state": {"method": "r²SCAN", "program": "dft", "energy_above_hull_meV_per_atom": 0, "magnetic_order": "none"}, "notes_on_the_results": {"notes": ["Where the gap without exact exchange is narrow or closed, as it is here, HSE06's electronic permittivity can be far off."]}, "run_times": {"this_property": ["HSE06 single point (2 atoms, 5×5×5 k-mesh): 2 s on 16 vCPUs (Intel Xeon).", "HSE06 DFPT permittivity and Born charges with their ground state (2 atoms, 5×5×5 k-mesh, 6×6×6 k-mesh for the field's response in a reduced basis, 4×4×4 k-mesh for the exact exchange in that response): 13 s on 16 vCPUs (AMD EPYC).", "Together these used 4.0 vCPU-minutes."]}}